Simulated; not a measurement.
{"formula": "Na2LiRhCl6", "space_group": "R3", "property": "band gap", "method": {"name": "HSE06, without phonons or spin–orbit coupling, but for the values that name the coupling", "program": "dft", "known_error": "In our tests on 13 compounds of Ru, Rh or Os without moments, to which it gave under 2.3 eV, HSE06's gap was always wider than the measured one, by 0.35 eV on average."}, "notes": ["If this gap lies between the filled and the empty d levels of Rh, excitations within that shell can absorb light far below it.", "HSE06's band edges were sought on its k-mesh, at points where the ground state's bands lie at or near their edges, and where its own levels pointed to a narrower gap. So a place that symmetry doesn't fix is usually taken from those bands, and is only rough.", "Coordinates of k are in the reciprocal axes of the conventional cell."], "structure": {"cell": {"a": 6.438, "c": 19.758}, "sites": [["Na", "3a", 0, 0, 0], ["Na", "3a", 0, 0, 0.4932], ["Li", "3a", 0, 0, 0.17], ["Rh", "3a", 0, 0, 0.8261], ["Cl", "9b", 0.0112, 0.7093, 0.897], ["Cl", "9b", 0.0168, 0.3101, 0.7579]], "relaxed_in": "r²SCAN", "starting_structure": "a calculated one from the Alexandria database"}, "values": {"band_gap_eV": 3.7, "gap_type": "direct", "valence_top_at": "near k = (0.14, 0.31, 0.99)", "conduction_bottom_at": "near k = (0.14, 0.31, 0.99)", "least_direct_gap_eV": 3.7, "band_gap_with_spin_orbit_eV": 3.66}, "ground_state": {"method": "r²SCAN", "program": "dft", "energy_above_hull_meV_per_atom": 19, "band_gap_eV": 2.31, "magnetic_order": "none"}, "notes_on_the_results": {"notes": ["The valence bands are as high at the zone-boundary point k = (0.5, 0, 0.5), to within 0.01 eV.", "The gap with spin–orbit coupling is HSE06's, less the 0.04 eV that the coupling takes from the gap in r²SCAN on this structure."]}, "run_times": {"this_property": ["HSE06 single point with band energies (10 atoms, 50 k-points, bands at 5 k-points): 29 s on 16 vCPUs (Intel Xeon).", "r²SCAN+SOC single point with band energies (10 atoms, 50 k-points, with a search for the band edges over many further k-points): 29 s on 16 vCPUs (Intel Xeon).", "Together these used 15 vCPU-minutes.", "Of these, the runs added for a study of the band edges with spin–orbit coupling (methods run: r²SCAN+SOC) used 7.7 vCPU-minutes.", "A calculation may also rest on runs that weren't added for it."]}}